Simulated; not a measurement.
{"formula": "ZrI3", "space_group": "P6_3/mcm", "property": "relaxed structure and ground state", "method": {"name": "rVV10", "program": "VASP 6.6.1", "in_general": "The crystal is relaxed with density functional theory in VASP, a plane-wave PAW code, using rVV10, a nonlocal van der Waals functional, with spin. DFT starts from a learned potential's guess (PET-MAD or PET-OMat) where that lies near the starting structure, and from the starting structure too where the guess goes far. A few collinear magnetic orders are tried wherever a moment survives, and the relaxation keeps the starting symmetry unless such an order lowers it. All this is at 0 K, for perfectly ordered crystals, without zero-point energy, spin–orbit coupling or a Hubbard U. VASP gives the energies, forces and stresses, and our own optimiser moves the atoms and the cell, with the stress corrected for the finite cutoff.", "caveats": ["An early structure has it in P6₃/mcm. This is the later one, in Pmmn, with Zr in pairs."]}, "values": {"volume_Å3_per_atom": 38.03, "density_g_per_cm3": 5.15, "formation_energy_eV_per_atom": -0.919, "band_gap_eV": 0.0, "magnetic_order": "none"}, "structure": {"cell": {"a": 7.309, "c": 6.576}, "sites": [["Zr", "2b", 0, 0, 0], ["I", "6g", 0.3347, 0, 0.25]], "relaxed_in": "rVV10", "starting_structure": "a calculated one from the Materials Project", "before_relaxation": {"space_group": "Pmmn", "origin_choice": 2, "cell": {"a": 6.68, "b": 13.194, "c": 7.6}, "sites": [["Zr", "4f", 0.0178, 0.25, 0.2469], ["I", "2a", 0.25, 0.25, 0.9266], ["I", "2b", 0.25, 0.75, 0.4424], ["I", "4e", 0.25, 0.0904, 0.4076], ["I", "4e", 0.25, 0.595, 0.9081]]}}, "notes_on_the_results": {"notes": ["Relaxed ZrI₃: space group P6_3/mcm, 8 atoms in the primitive cell, 38.03 Å³ per atom, 5.15 g/cm³", "The crystal began in space group Pmmn with 16 atoms in the primitive cell, and ended within 0.03 Å of this higher symmetry.", "Neighbours: Zr has 6 I at 2.95 Å and 2 Zr at 3.29 Å [ZrI₆ octahedron]. I has 2 Zr at 2.95 Å (68° apart).", "The strongest bonds, judged by their lengths, form chains, and the shortest contact between those is I–I at 4.08 Å.", "Formation energy: −0.919 eV per atom, from hcp Zr (space group P6_3/mmc) and solid I₂ (space group Cmce).", "Magnetism: no moments. No lower state came from starting with parallel or opposed spins.", "Band gap (rVV10): none, so it is a metal. The density of states at the Fermi level, averaged over about 0.1 eV, is 0.46 per eV per atom."]}, "run_times": {"this_calculation": ["The learned potential PET-MAD, first guess at the structure, which DFT may not use (16 atoms): 13 s on 4 vCPUs (AMD EPYC).", "VASP, rVV10 single point, 12 runs (light settings): from 60 s (16 atoms, 24 k-points) to 5.2 min (32 atoms, 12 k-points, spin-polarised) on 32 vCPUs, summing to 23 min.", "VASP, rVV10 single point, 4 runs (8 atoms, light settings): from 26 s (4×4×4 k-mesh) to 45 s (4×4×4 k-mesh, spin-polarised) on 16 vCPUs, summing to 2.4 min.", "The learned potential PET-OMat, finite-difference Hessian to precondition DFT's relaxation, 6 runs: from 8 s (8 atoms) to 12 s (16 atoms) on 4 vCPUs (Intel Xeon), summing to 58 s.", "VASP, rVV10 relaxation, 3 runs (16 atoms): from 7.2 min (36 k-points, 4 steps) to 8.9 min (72 k-points, 3 steps) on 32 vCPUs (AMD EPYC), summing to 25 min.", "VASP, rVV10 relaxation, 3 runs (8 atoms): from 2.2 min (4×4×4 k-mesh, 3 steps) to 5.0 min (6×6×6 k-mesh, 4 steps) on 16 vCPUs (AMD EPYC), summing to 9.5 min.", "VASP, rVV10 single point with band energies (8 atoms, 6×6×6 k-mesh, bands at 58 k-points): 83 s on 16 vCPUs (Intel Xeon).", "Together these used 29 vCPU-hours."]}}